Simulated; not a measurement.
{"material": "amorphous Ga₀.₉Al₀.₁O₁.₅ on GaN", "family": "amorphous insulators on GaN and silicon carbide", "design": {"channel": "GaN", "host": "Ga", "guest": "Al", "share": 0.1, "nitrogen": 0}, "what": "one periodic stack of amorphous Ga₀.₉Al₀.₁O₁.₅ and GaN(0001), with two interfaces", "formula": "Al5Ga167H18N120O87", "method": "Quenched from the melt with the learned potential PET-MAD, and partly relaxed in r²SCAN with the channel's inner planes held. The barriers use this stack's line-up, HSE06 edges for the channel, and dielectric-dependent PBE0 edges for the vibrating glass. The channel is two mirrored halves, whose backs are capped with hydrogen and face each other across a gap.", "check_against_measurements": {"summary": "Barriers for holes were compared with 18 photoemission values from three groups, mostly of simple oxides on GaN. A change of insulator within one group's values was 0.63 eV off, against 1.03 eV for predicting no change, but among the metal oxides alone it was hardly better than predicting no change. Barriers for electrons failed the same check (1.6 eV off, no better than no change), and oxynitrides, the interface's own dipole and the other properties are unchecked.", "properties": {"barrier for holes": {"bar": "missed, with an error in a change of 0.63 eV, where 0.5 was allowed and predicting no change gives 1.03", "least_change_taken_as_resolved": "0.65 eV"}}, "failed": {"barrier for electrons": "an error in a change of 1.63 eV, against a bar of 0.50 and 1.60 for predicting no change"}}, "known_limit": "Against 12 measured cases on GaN and SiC, ten of this method's conduction edges were within about 0.8 eV, as often high as low. MgO's was about 3 eV too low, and that of an oxide of Al and Ti 1.5 eV too high. So a change in the barrier for electrons between insulators was no better than predicting none.", "caveats": ["By our own rule, a cell is partly crystallised if its cations' strongest Bragg peak is over half a perfect crystal's. Glassy ones have 0.15 to 0.4 of it, and some lie between.", "The hybrid's gaps of these glasses can miss those of real films by about 2 eV either way. Silica's is 9.9 eV against a measured 8.9 (Afanas'ev and Stesmans, 2000), and MgO's barriers on GaN are 2.3 eV for holes and 0.1 for electrons, against a measured 1.2 and 2.8 (Supardan and colleagues, 2019)."], "against_photoemission": "This very pair wasn't compared. In the check's Ga₂O₃ on GaN, the insulator's conduction edge over the channel's valence edge is 0.38 eV below one group's measured value, and the barrier for holes is within 0.1 eV of one group's measured value. This design may miss by another amount.", "quench_ps": 13.8, "partly_crystallised": false, "strongest_bragg_peak_of_the_cations": 0.351, "barriers_ev": {"electrons": 0.608, "holes": 1.172}, "r2scan_gap_at_one_k_point_ev": 1.869, "largest_force_left_ev_angstrom": 0.071, "structure_from_learned_potential": {"lattice_angstrom": [[9.567, 5.524, 0.0], [-9.567, 5.524, 0.0], [0.0, 0.0, 47.725]], "sites_fractional": [["Ga", 0.9986, 0.5013, 0.588], ["Ga", 0.1665, 0.8383, 0.5859], ["Ga", 0.0011, 0.0034, 0.5862], ["Ga", 0.1626, 0.3305, 0.5876], ["Ga", 0.3342, 0.6745, 0.5872], ["Ga", 0.3406, 0.1741, 0.5861], ["Ga", 0.4988, 0.5048, 0.5898], ["Ga", 0.6701, 0.8377, 0.5883], ["Ga", 0.5034, 0.0013, 0.5882], ["Ga", 0.6646, 0.337, 0.5884], ["Ga", 0.8374, 0.6709, 0.5882], ["Ga", 0.8311, 0.172, 0.5908], ["N", 0.1645, 0.6689, 0.5742], ["N", 0.3376, 0.0031, 0.5741], ["N", 0.1701, 0.1699, 0.5739], ["N", 0.3301, 0.5017, 0.5754], ["N", 0.5032, 0.8351, 0.5739], ["N", 0.5033, 0.3431, 0.5742], ["N", 0.6672, 0.6686, 0.5756], ["N", 0.8347, 0.0081, 0.5747], ["N", 0.6668, 0.1708, 0.575], ["N", 0.8321, 0.5019, 0.5745], ["N", 0.0004, 0.8375, 0.5729], ["N", 0.9974, 0.3336, 0.5751], ["Ga", 0.1661, 0.6664, 0.5334], ["Ga", 0.3344, 0.0003, 0.5334], ["Ga", 0.1671, 0.1671, 0.5332], ["Ga", 0.3332, 0.5, 0.5341], ["Ga", 0.5007, 0.8336, 0.5334], ["Ga", 0.5012, 0.3354, 0.5335], ["Ga", 0.6666, 0.6667, 0.5343], ["Ga", 0.8332, 0.0016, 0.5339], ["Ga", 0.6672, 0.1673, 0.5341], ["Ga", 0.833, 0.5002, 0.5338], ["Ga", 0.9997, 0.8335, 0.5328], ["Ga", 0.9989, 0.3327, 0.534], ["N", 0.0, 0.5, 0.5201], ["N", 0.1667, 0.8333, 0.5201], ["N", 0.0, 0.0, 0.5201], ["N", 0.1667, 0.3333, 0.5201], ["N", 0.3333, 0.6667, 0.5201], ["N", 0.3333, 0.1667, 0.5201], ["N", 0.5, 0.5, 0.5201], ["N", 0.6667, 0.8333, 0.5201], ["N", 0.5, 0.0, 0.5201], ["N", 0.6667, 0.3333, 0.5201], ["N", 0.8333, 0.6667, 0.5201], ["N", 0.8333, 0.1667, 0.5201], ["Ga", 0.0, 0.5, 0.4791], ["Ga", 0.1667, 0.8333, 0.4791], ["Ga", 0.0, 0.0, 0.4791], ["Ga", 0.1667, 0.3333, 0.4791], ["Ga", 0.3333, 0.6667, 0.4791], ["Ga", 0.3333, 0.1667, 0.4791], ["Ga", 0.5, 0.5, 0.4791], ["Ga", 0.6667, 0.8333, 0.4791], ["Ga", 0.5, 0.0, 0.4791], ["Ga", 0.6667, 0.3333, 0.4791], ["Ga", 0.8333, 0.6667, 0.4791], ["Ga", 0.8333, 0.1667, 0.4791], ["N", 0.1667, 0.6667, 0.4656], ["N", 0.3333, 1.0, 0.4656], ["N", 0.1667, 0.1667, 0.4656], ["N", 0.3333, 0.5, 0.4656], ["N", 0.5, 0.8333, 0.4656], ["N", 0.5, 0.3333, 0.4656], ["N", 0.6667, 0.6667, 0.4656], ["N", 0.8333, 1.0, 0.4656], ["N", 0.6667, 0.1667, 0.4656], ["N", 0.8333, 0.5, 0.4656], ["N", 0.0, 0.8333, 0.4656], ["N", 1.0, 0.3333, 0.4656], ["Ga", 0.1667, 0.6667, 0.4246], ["Ga", 0.3333, 1.0, 0.4246], ["Ga", 0.1667, 0.1667, 0.4246], ["Ga", 0.3333, 0.5, 0.4246], ["Ga", 0.5, 0.8333, 0.4246], ["Ga", 0.5, 0.3333, 0.4246], ["Ga", 0.6667, 0.6667, 0.4246], ["Ga", 0.8333, 1.0, 0.4246], ["Ga", 0.6667, 0.1667, 0.4246], ["Ga", 0.8333, 0.5, 0.4246], ["Ga", 0.0, 0.8333, 0.4246], ["Ga", 1.0, 0.3333, 0.4246], ["N", 0.0, 0.5, 0.4112], ["N", 0.1667, 0.8333, 0.4112], ["N", 0.0, 0.0, 0.4112], ["N", 0.1667, 0.3333, 0.4112], ["N", 0.3333, 0.6667, 0.4112], ["N", 0.3333, 0.1667, 0.4112], ["N", 0.5, 0.5, 0.4112], ["N", 0.6667, 0.8333, 0.4112], ["N", 0.5, 0.0, 0.4112], ["N", 0.6667, 0.3333, 0.4112], ["N", 0.8333, 0.6667, 0.4112], ["N", 0.8333, 0.1667, 0.4112], ["Ga", 0.0, 0.5, 0.3702], ["Ga", 0.1667, 0.8333, 0.3702], ["Ga", 0.0, 0.0, 0.3702], ["Ga", 0.1667, 0.3333, 0.3702], ["Ga", 0.3333, 0.6667, 0.3702], ["Ga", 0.3333, 0.1667, 0.3702], ["Ga", 0.5, 0.5, 0.3702], ["Ga", 0.6667, 0.8333, 0.3702], ["Ga", 0.5, 0.0, 0.3702], ["Ga", 0.6667, 0.3333, 0.3702], ["Ga", 0.8333, 0.6667, 0.3702], ["Ga", 0.8333, 0.1667, 0.3702], ["N", 0.1667, 0.6667, 0.3568], ["N", 0.3333, 1.0, 0.3568], ["N", 0.1667, 0.1667, 0.3568], ["N", 0.3333, 0.5, 0.3568], ["N", 0.5, 0.8333, 0.3568], ["N", 0.5, 0.3333, 0.3568], ["N", 0.6667, 0.6667, 0.3568], ["N", 0.8333, 1.0, 0.3568], ["N", 0.6667, 0.1667, 0.3568], ["N", 0.8333, 0.5, 0.3568], ["N", 0.0, 0.8333, 0.3568], ["N", 1.0, 0.3333, 0.3568], ["H", 0.3333, 1.0, 0.3354], ["H", 0.1667, 0.1667, 0.3354], ["H", 0.3333, 0.5, 0.3354], ["H", 0.5, 0.8333, 0.3354], ["H", 0.6667, 0.6667, 0.3354], ["H", 0.6667, 0.1667, 0.3354], ["H", 0.8333, 0.5, 0.3354], ["H", 0.0, 0.8333, 0.3354], ["H", 1.0, 0.3333, 0.3354], ["Ga", 0.9985, 0.4996, 0.0008], ["Ga", 0.1704, 0.8274, 0.9996], ["Ga", 0.0002, 0.9984, 0.0005], ["Ga", 0.1666, 0.3279, 0.0002], ["Ga", 0.3303, 0.6548, 0.9978], ["Ga", 0.3292, 0.1587, 0.0009], ["Ga", 0.4973, 0.4947, 0.0035], ["Ga", 0.6679, 0.8267, 0.0011], ["Ga", 0.5011, 0.9978, 0.999], ["Ga", 0.666, 0.326, 0.0019], ["Ga", 0.8297, 0.6604, 0.9993], ["Ga", 0.8309, 0.1598, 0.0006], ["N", 0.1694, 0.6621, 0.0136], ["N", 0.3343, 0.9946, 0.0136], ["N", 0.1658, 0.1625, 0.0144], ["N", 0.3292, 0.4947, 0.0146], ["N", 0.4972, 0.8266, 0.0108], ["N", 0.4975, 0.3254, 0.0134], ["N", 0.6673, 0.6618, 0.0149], ["N", 0.8324, 0.9951, 0.0143], ["N", 0.6653, 0.1592, 0.0144], ["N", 0.831, 0.4966, 0.0141], ["N", 0.0008, 0.8283, 0.0113], ["N", 0.9982, 0.3299, 0.012], ["Ga", 0.1678, 0.6664, 0.0542], ["Ga", 0.3337, 0.9992, 0.0543], ["Ga", 0.1667, 0.1664, 0.0548], ["Ga", 0.3322, 0.5, 0.0549], ["Ga", 0.499, 0.8322, 0.0534], ["Ga", 0.4995, 0.3318, 0.0547], ["Ga", 0.6676, 0.6666, 0.0551], ["Ga", 0.8334, 0.9995, 0.0547], ["Ga", 0.6663, 0.1652, 0.0548], ["Ga", 0.8333, 0.5002, 0.0547], ["Ga", 0.0003, 0.8325, 0.0536], ["Ga", 0.9999, 0.333, 0.0539], ["N", 0.0, 0.5, 0.0678], ["N", 0.1667, 0.8333, 0.0678], ["N", 0.0, 0.0, 0.0678], ["N", 0.1667, 0.3333, 0.0678], ["N", 0.3333, 0.6667, 0.0678], ["N", 0.3333, 0.1667, 0.0678], ["N", 0.5, 0.5, 0.0678], ["N", 0.6667, 0.8333, 0.0678], ["N", 0.5, 0.0, 0.0678], ["N", 0.6667, 0.3333, 0.0678], ["N", 0.8333, 0.6667, 0.0678], ["N", 0.8333, 0.1667, 0.0678], ["Ga", 0.0, 0.5, 0.1088], ["Ga", 0.1667, 0.8333, 0.1088], ["Ga", 0.0, 0.0, 0.1088], ["Ga", 0.1667, 0.3333, 0.1088], ["Ga", 0.3333, 0.6667, 0.1088], ["Ga", 0.3333, 0.1667, 0.1088], ["Ga", 0.5, 0.5, 0.1088], ["Ga", 0.6667, 0.8333, 0.1088], ["Ga", 0.5, 0.0, 0.1088], ["Ga", 0.6667, 0.3333, 0.1088], ["Ga", 0.8333, 0.6667, 0.1088], ["Ga", 0.8333, 0.1667, 0.1088], ["N", 0.1667, 0.6667, 0.1223], ["N", 0.3333, 1.0, 0.1223], ["N", 0.1667, 0.1667, 0.1223], ["N", 0.3333, 0.5, 0.1223], ["N", 0.5, 0.8333, 0.1223], ["N", 0.5, 0.3333, 0.1223], ["N", 0.6667, 0.6667, 0.1223], ["N", 0.8333, 1.0, 0.1223], ["N", 0.6667, 0.1667, 0.1223], ["N", 0.8333, 0.5, 0.1223], ["N", 0.0, 0.8333, 0.1223], ["N", 1.0, 0.3333, 0.1223], ["Ga", 0.1667, 0.6667, 0.1633], ["Ga", 0.3333, 1.0, 0.1633], ["Ga", 0.1667, 0.1667, 0.1633], ["Ga", 0.3333, 0.5, 0.1633], ["Ga", 0.5, 0.8333, 0.1633], ["Ga", 0.5, 0.3333, 0.1633], ["Ga", 0.6667, 0.6667, 0.1633], ["Ga", 0.8333, 1.0, 0.1633], ["Ga", 0.6667, 0.1667, 0.1633], ["Ga", 0.8333, 0.5, 0.1633], ["Ga", 0.0, 0.8333, 0.1633], ["Ga", 1.0, 0.3333, 0.1633], ["N", 0.0, 0.5, 0.1767], ["N", 0.1667, 0.8333, 0.1767], ["N", 0.0, 0.0, 0.1767], ["N", 0.1667, 0.3333, 0.1767], ["N", 0.3333, 0.6667, 0.1767], ["N", 0.3333, 0.1667, 0.1767], ["N", 0.5, 0.5, 0.1767], ["N", 0.6667, 0.8333, 0.1767], ["N", 0.5, 0.0, 0.1767], ["N", 0.6667, 0.3333, 0.1767], ["N", 0.8333, 0.6667, 0.1767], ["N", 0.8333, 0.1667, 0.1767], ["Ga", 0.0, 0.5, 0.2177], ["Ga", 0.1667, 0.8333, 0.2177], ["Ga", 0.0, 0.0, 0.2177], ["Ga", 0.1667, 0.3333, 0.2177], ["Ga", 0.3333, 0.6667, 0.2177], ["Ga", 0.3333, 0.1667, 0.2177], ["Ga", 0.5, 0.5, 0.2177], ["Ga", 0.6667, 0.8333, 0.2177], ["Ga", 0.5, 0.0, 0.2177], ["Ga", 0.6667, 0.3333, 0.2177], ["Ga", 0.8333, 0.6667, 0.2177], ["Ga", 0.8333, 0.1667, 0.2177], ["N", 0.1667, 0.6667, 0.2311], ["N", 0.3333, 1.0, 0.2311], ["N", 0.1667, 0.1667, 0.2311], ["N", 0.3333, 0.5, 0.2311], ["N", 0.5, 0.8333, 0.2311], ["N", 0.5, 0.3333, 0.2311], ["N", 0.6667, 0.6667, 0.2311], ["N", 0.8333, 1.0, 0.2311], ["N", 0.6667, 0.1667, 0.2311], ["N", 0.8333, 0.5, 0.2311], ["N", 0.0, 0.8333, 0.2311], ["N", 1.0, 0.3333, 0.2311], ["H", 0.3333, 1.0, 0.2525], ["H", 0.1667, 0.1667, 0.2525], ["H", 0.3333, 0.5, 0.2525], ["H", 0.5, 0.8333, 0.2525], ["H", 0.6667, 0.6667, 0.2525], ["H", 0.6667, 0.1667, 0.2525], ["H", 0.8333, 0.5, 0.2525], ["H", 0.0, 0.8333, 0.2525], ["H", 1.0, 0.3333, 0.2525], ["O", 0.2915, 0.6098, 0.9581], ["Ga", 0.1629, 0.3169, 0.7616], ["Al", 0.9696, 0.4298, 0.8391], ["Ga", 0.0281, 0.679, 0.6452], ["O", 0.3698, 0.2734, 0.8184], ["Ga", 0.0904, 0.1925, 0.8842], ["Ga", 0.6134, 0.9523, 0.7769], ["O", 0.8376, 0.7129, 0.8188], ["O", 0.3506, 0.8331, 0.8601], ["Ga", 0.8143, 0.3683, 0.6484], ["Ga", 0.5199, 0.5248, 0.6665], ["Ga", 0.0111, 0.8416, 0.8334], ["O", 0.9725, 0.5619, 0.8201], ["Al", 0.1987, 0.7208, 0.7045], ["O", 0.9895, 0.1977, 0.7429], ["Ga", 0.3795, 0.863, 0.6522], ["Ga", 0.7143, 0.3319, 0.8919], ["O", 0.1595, 0.1044, 0.6686], ["O", 0.8015, 0.1225, 0.9621], ["O", 0.7513, 0.9363, 0.7978], ["O", 0.8827, 0.2538, 0.8223], ["O", 0.3584, 0.1786, 0.6242], ["O", 0.1969, 0.1355, 0.8622], ["O", 0.1686, 0.8482, 0.6248], ["O", 0.4763, 0.3462, 0.6774], ["O", 0.6975, 0.3188, 0.9643], ["Ga", 0.1789, 0.1672, 0.9427], ["Ga", 0.5038, 0.2158, 0.6539], ["O", 0.7518, 0.068, 0.7174], ["O", 0.3636, 0.0243, 0.6641], ["Ga", 0.7116, 0.2316, 0.8104], ["Ga", 0.4897, 0.9447, 0.8382], ["O", 0.2754, 0.9963, 0.7617], ["O", 0.8269, 0.6571, 0.7237], ["O", 0.8204, 0.1836, 0.6307], ["O", 0.5224, 0.982, 0.626], ["O", 0.1176, 0.3444, 0.9043], ["Ga", 0.1783, 0.9955, 0.887], ["Ga", 0.1922, 0.4172, 0.7009], ["O", 0.8406, 0.3671, 0.7306], ["O", 0.9915, 0.0034, 0.8256], ["O", 0.5741, 0.3436, 0.7331], ["O", 0.3197, 0.5408, 0.7671], ["O", 0.0396, 0.2676, 0.6842], ["O", 0.327, 0.6775, 0.626], ["O", 0.1925, 0.3222, 0.9622], ["Ga", 0.5134, 0.284, 0.8361], ["O", 0.5228, 0.5847, 0.9151], ["O", 0.1184, 0.5283, 0.861], ["O", 0.0504, 0.3964, 0.7746], ["O", 0.1994, 0.7266, 0.668], ["O", 0.3398, 0.5133, 0.6756], ["Ga", 0.6454, 0.6471, 0.9454], ["O", 0.4452, 0.8972, 0.7989], ["O", 0.4922, 0.5177, 0.9661], ["O", 0.7113, 0.1496, 0.7767], ["O", 0.0867, 0.0633, 0.9111], ["Ga", 0.4101, 0.3166, 0.715], ["Ga", 0.1716, 0.5691, 0.7599], ["O", 0.2918, 0.1141, 0.9629], ["O", 0.6843, 0.3851, 0.8149], ["O", 0.4645, 0.5098, 0.6282], ["O", 0.8707, 0.378, 0.9216], ["O", 0.1531, 0.3289, 0.6274], ["O", 0.706, 0.8607, 0.6263], ["O", 0.9816, 0.8217, 0.6713], ["Ga", 0.2148, 0.0229, 0.6413], ["O", 0.5247, 0.5401, 0.7235], ["O", 0.3583, 0.8508, 0.7175], ["O", 0.9181, 0.1313, 0.8677], ["O", 0.6716, 0.2484, 0.6754], ["Ga", 0.3377, 0.9939, 0.944], ["Ga", 0.1803, 0.7142, 0.8722], ["Ga", 0.6747, 0.5319, 0.7448], ["Ga", 0.5646, 0.941, 0.7124], ["O", 0.1418, 0.7109, 0.77], ["O", 0.5522, 0.1348, 0.8326], ["Ga", 0.2956, 0.5073, 0.6381], ["Ga", 0.7409, 0.0487, 0.8855], ["Ga", 0.0401, 0.1633, 0.6516], ["O", 0.6677, 0.9788, 0.8499], ["O", 0.7572, 0.9433, 0.9119], ["O", 0.8302, 0.5609, 0.7697], ["O", 0.017, 0.0113, 0.6248], ["Ga", 0.2667, 0.8769, 0.7892], ["O", 0.6548, 0.3352, 0.6273], ["O", 0.189, 0.9383, 0.8167], ["O", 0.2896, 0.1074, 0.7156], ["O", 0.6837, 0.4491, 0.9166], ["O", 0.0032, 0.5533, 0.9637], ["O", 0.0013, 0.031, 0.9625], ["O", 0.9817, 0.5015, 0.6266], ["Ga", 0.8227, 0.4836, 0.9448], ["O", 0.1056, 0.8025, 0.7183], ["O", 0.508, 0.0318, 0.9597], ["Ga", 0.8535, 0.0616, 0.8303], ["Ga", 0.51, 0.4146, 0.9034], ["O", 0.2561, 0.3353, 0.7267], ["Ga", 0.3403, 0.4712, 0.941], ["O", 0.6451, 0.6518, 0.7719], ["Al", 0.8267, 0.5529, 0.806], ["O", 0.863, 0.0116, 0.6677], ["O", 0.545, 0.8982, 0.6739], ["Ga", 0.6922, 0.0005, 0.6475], ["O", 0.1668, 0.5577, 0.7193], ["Al", 0.1651, 0.6554, 0.9456], ["Ga", 0.8009, 0.8025, 0.7879], ["O", 0.8599, 0.3786, 0.8689], ["Ga", 0.494, 0.6403, 0.7506], ["O", 0.8734, 0.7016, 0.6257], ["Ga", 0.8503, 0.8439, 0.6454], ["O", 0.34, 0.3189, 0.921], ["Ga", 0.0228, 0.4372, 0.8963], ["O", 0.0086, 0.9979, 0.7222], ["O", 0.5545, 0.3337, 0.8733], ["O", 0.5568, 0.8328, 0.7468], ["Ga", 0.1112, 0.9666, 0.6964], ["O", 0.1349, 0.6354, 0.9095], ["O", 0.7955, 0.6286, 0.9602], ["Ga", 0.9238, 0.1014, 0.7078], ["O", 0.3085, 0.9845, 0.9074], ["Ga", 0.8776, 0.2646, 0.754], ["Ga", 0.9781, 0.7115, 0.7493], ["Ga", 0.833, 0.6511, 0.6865], ["Al", 0.3576, 0.0053, 0.729], ["Ga", 0.8345, 0.9858, 0.9453], ["O", 0.7006, 0.8181, 0.963], ["O", 0.2168, 0.8216, 0.9614], ["O", 0.162, 0.1696, 0.7807], ["Ga", 0.6844, 0.1688, 0.9431], ["O", 0.5389, 0.089, 0.7274], ["O", 0.8933, 0.539, 0.6711], ["O", 0.6954, 0.6734, 0.67], ["O", 0.657, 0.1434, 0.9042], ["Ga", 0.1163, 0.0274, 0.7551], ["Ga", 0.1961, 0.1231, 0.8194], ["O", 0.0758, 0.8178, 0.8686], ["O", 0.974, 0.8562, 0.7704], ["Ga", 0.6731, 0.2621, 0.7147]]}, "structure_after_r2scan": {"lattice_angstrom": [[9.567, 5.524, 0.0], [-9.567, 5.524, 0.0], [0.0, 0.0, 47.725]], "sites_fractional": [["Ga", 0.9988, 0.5028, 0.5881], ["Ga", 0.1666, 0.8396, 0.5859], ["Ga", 0.0011, 0.0047, 0.5862], ["Ga", 0.1626, 0.3316, 0.5876], ["Ga", 0.3343, 0.6755, 0.5873], ["Ga", 0.3407, 0.1752, 0.586], ["Ga", 0.4991, 0.5061, 0.5896], ["Ga", 0.6704, 0.8389, 0.5884], ["Ga", 0.5034, 0.002, 0.5881], ["Ga", 0.6648, 0.338, 0.5883], ["Ga", 0.8377, 0.6723, 0.5882], ["Ga", 0.831, 0.1729, 0.5906], ["N", 0.1648, 0.6703, 0.5743], ["N", 0.3379, 0.0043, 0.5741], ["N", 0.1703, 0.1712, 0.5739], ["N", 0.3303, 0.5027, 0.5753], ["N", 0.5035, 0.8359, 0.574], ["N", 0.5036, 0.3442, 0.5742], ["N", 0.6677, 0.67, 0.5757], ["N", 0.8348, 0.009, 0.5747], ["N", 0.6668, 0.1717, 0.575], ["N", 0.8325, 0.5031, 0.5746], ["N", 0.0008, 0.8389, 0.5729], ["N", 0.9976, 0.3352, 0.5752], ["Ga", 0.1661, 0.6666, 0.5335], ["Ga", 0.3345, 0.0004, 0.5334], ["Ga", 0.1671, 0.1673, 0.5333], ["Ga", 0.3331, 0.5002, 0.5341], ["Ga", 0.5008, 0.8338, 0.5335], ["Ga", 0.5014, 0.3356, 0.5336], ["Ga", 0.6667, 0.6669, 0.5343], ["Ga", 0.8332, 0.0018, 0.5339], ["Ga", 0.6672, 0.1674, 0.5341], ["Ga", 0.833, 0.5004, 0.5339], ["Ga", 0.9997, 0.8337, 0.5329], ["Ga", 0.9989, 0.3329, 0.5341], ["N", 0.0, 0.5, 0.5201], ["N", 0.1667, 0.8333, 0.5201], ["N", 0.0, 0.0, 0.5201], ["N", 0.1667, 0.3333, 0.5201], ["N", 0.3333, 0.6667, 0.5201], ["N", 0.3333, 0.1667, 0.5201], ["N", 0.5, 0.5, 0.5201], ["N", 0.6667, 0.8333, 0.5201], ["N", 0.5, 0.0, 0.5201], ["N", 0.6667, 0.3333, 0.5201], ["N", 0.8333, 0.6667, 0.5201], ["N", 0.8333, 0.1667, 0.5201], ["Ga", 0.0, 0.5, 0.4791], ["Ga", 0.1667, 0.8333, 0.4791], ["Ga", 0.0, 0.0, 0.4791], ["Ga", 0.1667, 0.3333, 0.4791], ["Ga", 0.3333, 0.6667, 0.4791], ["Ga", 0.3333, 0.1667, 0.4791], ["Ga", 0.5, 0.5, 0.4791], ["Ga", 0.6667, 0.8333, 0.4791], ["Ga", 0.5, 0.0, 0.4791], ["Ga", 0.6667, 0.3333, 0.4791], ["Ga", 0.8333, 0.6667, 0.4791], ["Ga", 0.8333, 0.1667, 0.4791], ["N", 0.1667, 0.6667, 0.4656], ["N", 0.3333, 1.0, 0.4656], ["N", 0.1667, 0.1667, 0.4656], ["N", 0.3333, 0.5, 0.4656], ["N", 0.5, 0.8333, 0.4656], ["N", 0.5, 0.3333, 0.4656], ["N", 0.6667, 0.6667, 0.4656], ["N", 0.8333, 1.0, 0.4656], ["N", 0.6667, 0.1667, 0.4656], ["N", 0.8333, 0.5, 0.4656], ["N", 0.0, 0.8333, 0.4656], ["N", 1.0, 0.3333, 0.4656], ["Ga", 0.1667, 0.6667, 0.4246], ["Ga", 0.3333, 1.0, 0.4246], ["Ga", 0.1667, 0.1667, 0.4246], ["Ga", 0.3333, 0.5, 0.4246], ["Ga", 0.5, 0.8333, 0.4246], ["Ga", 0.5, 0.3333, 0.4246], ["Ga", 0.6667, 0.6667, 0.4246], ["Ga", 0.8333, 1.0, 0.4246], ["Ga", 0.6667, 0.1667, 0.4246], ["Ga", 0.8333, 0.5, 0.4246], ["Ga", 0.0, 0.8333, 0.4246], ["Ga", 1.0, 0.3333, 0.4246], ["N", 0.0, 0.5, 0.4112], ["N", 0.1667, 0.8333, 0.4112], ["N", 0.0, 0.0, 0.4112], ["N", 0.1667, 0.3333, 0.4112], ["N", 0.3333, 0.6667, 0.4112], ["N", 0.3333, 0.1667, 0.4112], ["N", 0.5, 0.5, 0.4112], ["N", 0.6667, 0.8333, 0.4112], ["N", 0.5, 0.0, 0.4112], ["N", 0.6667, 0.3333, 0.4112], ["N", 0.8333, 0.6667, 0.4112], ["N", 0.8333, 0.1667, 0.4112], ["Ga", 0.0, 0.5, 0.3702], ["Ga", 0.1667, 0.8333, 0.3702], ["Ga", 0.0, 0.0, 0.3702], ["Ga", 0.1667, 0.3333, 0.3702], ["Ga", 0.3333, 0.6667, 0.3702], ["Ga", 0.3333, 0.1667, 0.3702], ["Ga", 0.5, 0.5, 0.3702], ["Ga", 0.6667, 0.8333, 0.3702], ["Ga", 0.5, 0.0, 0.3702], ["Ga", 0.6667, 0.3333, 0.3702], ["Ga", 0.8333, 0.6667, 0.3702], ["Ga", 0.8333, 0.1667, 0.3702], ["N", 0.1667, 0.6667, 0.3568], ["N", 0.3333, 1.0, 0.3568], ["N", 0.1667, 0.1667, 0.3568], ["N", 0.3333, 0.5, 0.3568], ["N", 0.5, 0.8333, 0.3568], ["N", 0.5, 0.3333, 0.3568], ["N", 0.6667, 0.6667, 0.3568], ["N", 0.8333, 1.0, 0.3568], ["N", 0.6667, 0.1667, 0.3568], ["N", 0.8333, 0.5, 0.3568], ["N", 0.0, 0.8333, 0.3568], ["N", 1.0, 0.3333, 0.3568], ["H", 0.3333, 1.0, 0.3354], ["H", 0.1667, 0.1667, 0.3354], ["H", 0.3333, 0.5, 0.3354], ["H", 0.5, 0.8333, 0.3354], ["H", 0.6667, 0.6667, 0.3354], ["H", 0.6667, 0.1667, 0.3354], ["H", 0.8333, 0.5, 0.3354], ["H", 0.0, 0.8333, 0.3354], ["H", 1.0, 0.3333, 0.3354], ["Ga", 0.9989, 0.5007, 0.0006], ["Ga", 0.1708, 0.8285, 0.9995], ["Ga", 0.0005, 0.9991, 0.0002], ["Ga", 0.1671, 0.3286, 0.0], ["Ga", 0.3302, 0.6553, 0.9976], ["Ga", 0.3295, 0.1594, 0.0008], ["Ga", 0.4974, 0.4958, 0.0031], ["Ga", 0.6682, 0.8274, 0.0008], ["Ga", 0.5013, 0.9988, 0.9988], ["Ga", 0.6668, 0.3269, 0.0016], ["Ga", 0.8297, 0.6611, 0.9992], ["Ga", 0.8312, 0.1606, 0.0003], ["N", 0.17, 0.6632, 0.0135], ["N", 0.3347, 0.9954, 0.0135], ["N", 0.1661, 0.1631, 0.0144], ["N", 0.3295, 0.4955, 0.0145], ["N", 0.4975, 0.8274, 0.0108], ["N", 0.4982, 0.3266, 0.0131], ["N", 0.6674, 0.6627, 0.0147], ["N", 0.8327, 0.9958, 0.0141], ["N", 0.6658, 0.16, 0.0142], ["N", 0.8315, 0.4974, 0.0141], ["N", 0.0012, 0.829, 0.0114], ["N", 0.9986, 0.3308, 0.0119], ["Ga", 0.1678, 0.6665, 0.0542], ["Ga", 0.3338, 0.9993, 0.0543], ["Ga", 0.1667, 0.1665, 0.0547], ["Ga", 0.3321, 0.5, 0.0548], ["Ga", 0.499, 0.8323, 0.0533], ["Ga", 0.4996, 0.332, 0.0545], ["Ga", 0.6676, 0.6667, 0.055], ["Ga", 0.8334, 0.9997, 0.0546], ["Ga", 0.6664, 0.1653, 0.0547], ["Ga", 0.8332, 0.5003, 0.0546], ["Ga", 0.0002, 0.8326, 0.0536], ["Ga", 0.9999, 0.3331, 0.0538], ["N", 0.0, 0.5, 0.0678], ["N", 0.1667, 0.8333, 0.0678], ["N", 0.0, 0.0, 0.0678], ["N", 0.1667, 0.3333, 0.0678], ["N", 0.3333, 0.6667, 0.0678], ["N", 0.3333, 0.1667, 0.0678], ["N", 0.5, 0.5, 0.0678], ["N", 0.6667, 0.8333, 0.0678], ["N", 0.5, 0.0, 0.0678], ["N", 0.6667, 0.3333, 0.0678], ["N", 0.8333, 0.6667, 0.0678], ["N", 0.8333, 0.1667, 0.0678], ["Ga", 0.0, 0.5, 0.1088], ["Ga", 0.1667, 0.8333, 0.1088], ["Ga", 0.0, 0.0, 0.1088], ["Ga", 0.1667, 0.3333, 0.1088], ["Ga", 0.3333, 0.6667, 0.1088], ["Ga", 0.3333, 0.1667, 0.1088], ["Ga", 0.5, 0.5, 0.1088], ["Ga", 0.6667, 0.8333, 0.1088], ["Ga", 0.5, 0.0, 0.1088], ["Ga", 0.6667, 0.3333, 0.1088], ["Ga", 0.8333, 0.6667, 0.1088], ["Ga", 0.8333, 0.1667, 0.1088], ["N", 0.1667, 0.6667, 0.1223], ["N", 0.3333, 1.0, 0.1223], ["N", 0.1667, 0.1667, 0.1223], ["N", 0.3333, 0.5, 0.1223], ["N", 0.5, 0.8333, 0.1223], ["N", 0.5, 0.3333, 0.1223], ["N", 0.6667, 0.6667, 0.1223], ["N", 0.8333, 1.0, 0.1223], ["N", 0.6667, 0.1667, 0.1223], ["N", 0.8333, 0.5, 0.1223], ["N", 0.0, 0.8333, 0.1223], ["N", 1.0, 0.3333, 0.1223], ["Ga", 0.1667, 0.6667, 0.1633], ["Ga", 0.3333, 1.0, 0.1633], ["Ga", 0.1667, 0.1667, 0.1633], ["Ga", 0.3333, 0.5, 0.1633], ["Ga", 0.5, 0.8333, 0.1633], ["Ga", 0.5, 0.3333, 0.1633], ["Ga", 0.6667, 0.6667, 0.1633], ["Ga", 0.8333, 1.0, 0.1633], ["Ga", 0.6667, 0.1667, 0.1633], ["Ga", 0.8333, 0.5, 0.1633], ["Ga", 0.0, 0.8333, 0.1633], ["Ga", 1.0, 0.3333, 0.1633], ["N", 0.0, 0.5, 0.1767], ["N", 0.1667, 0.8333, 0.1767], ["N", 0.0, 0.0, 0.1767], ["N", 0.1667, 0.3333, 0.1767], ["N", 0.3333, 0.6667, 0.1767], ["N", 0.3333, 0.1667, 0.1767], ["N", 0.5, 0.5, 0.1767], ["N", 0.6667, 0.8333, 0.1767], ["N", 0.5, 0.0, 0.1767], ["N", 0.6667, 0.3333, 0.1767], ["N", 0.8333, 0.6667, 0.1767], ["N", 0.8333, 0.1667, 0.1767], ["Ga", 0.0, 0.5, 0.2177], ["Ga", 0.1667, 0.8333, 0.2177], ["Ga", 0.0, 0.0, 0.2177], ["Ga", 0.1667, 0.3333, 0.2177], ["Ga", 0.3333, 0.6667, 0.2177], ["Ga", 0.3333, 0.1667, 0.2177], ["Ga", 0.5, 0.5, 0.2177], ["Ga", 0.6667, 0.8333, 0.2177], ["Ga", 0.5, 0.0, 0.2177], ["Ga", 0.6667, 0.3333, 0.2177], ["Ga", 0.8333, 0.6667, 0.2177], ["Ga", 0.8333, 0.1667, 0.2177], ["N", 0.1667, 0.6667, 0.2311], ["N", 0.3333, 1.0, 0.2311], ["N", 0.1667, 0.1667, 0.2311], ["N", 0.3333, 0.5, 0.2311], ["N", 0.5, 0.8333, 0.2311], ["N", 0.5, 0.3333, 0.2311], ["N", 0.6667, 0.6667, 0.2311], ["N", 0.8333, 1.0, 0.2311], ["N", 0.6667, 0.1667, 0.2311], ["N", 0.8333, 0.5, 0.2311], ["N", 0.0, 0.8333, 0.2311], ["N", 1.0, 0.3333, 0.2311], ["H", 0.3333, 1.0, 0.2525], ["H", 0.1667, 0.1667, 0.2525], ["H", 0.3333, 0.5, 0.2525], ["H", 0.5, 0.8333, 0.2525], ["H", 0.6667, 0.6667, 0.2525], ["H", 0.6667, 0.1667, 0.2525], ["H", 0.8333, 0.5, 0.2525], ["H", 0.0, 0.8333, 0.2525], ["H", 1.0, 0.3333, 0.2525], ["O", 0.2912, 0.6118, 0.9579], ["Ga", 0.1658, 0.3239, 0.7617], ["Al", 0.9732, 0.437, 0.8389], ["Ga", 0.0294, 0.6833, 0.6455], ["O", 0.3744, 0.2763, 0.8175], ["Ga", 0.0961, 0.2018, 0.8843], ["Ga", 0.6161, 0.9591, 0.7769], ["O", 0.8405, 0.7192, 0.819], ["O", 0.356, 0.8359, 0.8602], ["Ga", 0.8153, 0.3741, 0.6487], ["Ga", 0.5223, 0.5296, 0.6661], ["Ga", 0.0134, 0.8482, 0.8335], ["O", 0.9758, 0.5687, 0.8199], ["Al", 0.1999, 0.7255, 0.7048], ["O", 0.9943, 0.2056, 0.7426], ["Ga", 0.382, 0.8674, 0.6526], ["Ga", 0.7172, 0.3367, 0.8917], ["O", 0.1613, 0.1084, 0.6685], ["O", 0.803, 0.1245, 0.9618], ["O", 0.7542, 0.9435, 0.7979], ["O", 0.8871, 0.2605, 0.8226], ["O", 0.3598, 0.1815, 0.6241], ["O", 0.2017, 0.1442, 0.8621], ["O", 0.1691, 0.8516, 0.6248], ["O", 0.4792, 0.3514, 0.6772], ["O", 0.6995, 0.321, 0.9639], ["Ga", 0.1813, 0.1696, 0.9426], ["Ga", 0.5055, 0.2203, 0.6539], ["O", 0.753, 0.0623, 0.719], ["O", 0.3663, 0.0286, 0.6639], ["Ga", 0.7154, 0.2377, 0.8108], ["Ga", 0.4937, 0.9506, 0.8383], ["O", 0.2757, 0.0022, 0.7616], ["O", 0.8272, 0.663, 0.724], ["O", 0.8211, 0.185, 0.6305], ["O", 0.5228, 0.9827, 0.6259], ["O", 0.126, 0.3561, 0.9041], ["Ga", 0.1815, 0.0025, 0.8868], ["Ga", 0.194, 0.4211, 0.7012], ["O", 0.8436, 0.3703, 0.7303], ["O", 0.9936, 0.0097, 0.8261], ["O", 0.5764, 0.3503, 0.7331], ["O", 0.3177, 0.5413, 0.7675], ["O", 0.0418, 0.2713, 0.6844], ["O", 0.3273, 0.6786, 0.626], ["O", 0.1935, 0.3236, 0.9621], ["Ga", 0.5168, 0.2888, 0.836], ["O", 0.5246, 0.5881, 0.9147], ["O", 0.1222, 0.5351, 0.8608], ["O", 0.0497, 0.4011, 0.7749], ["O", 0.2013, 0.7311, 0.6683], ["O", 0.3412, 0.5159, 0.6757], ["Ga", 0.6458, 0.6493, 0.9451], ["O", 0.4484, 0.9066, 0.7992], ["O", 0.4915, 0.5217, 0.9658], ["O", 0.7138, 0.1556, 0.7771], ["O", 0.0889, 0.0695, 0.9108], ["Ga", 0.4122, 0.3213, 0.7149], ["Ga", 0.1712, 0.5734, 0.7603], ["O", 0.2946, 0.1174, 0.9627], ["O", 0.6879, 0.3911, 0.8152], ["O", 0.4656, 0.5131, 0.628], ["O", 0.8739, 0.3822, 0.9213], ["O", 0.1537, 0.3306, 0.6274], ["O", 0.7076, 0.8637, 0.6264], ["O", 0.9842, 0.8262, 0.6714], ["Ga", 0.2171, 0.0264, 0.6415], ["O", 0.5259, 0.5472, 0.7243], ["O", 0.3594, 0.8574, 0.7174], ["O", 0.9232, 0.1411, 0.868], ["O", 0.6733, 0.2534, 0.6756], ["Ga", 0.3393, 0.9964, 0.9438], ["Ga", 0.1841, 0.7207, 0.8722], ["Ga", 0.675, 0.5383, 0.7451], ["Ga", 0.5658, 0.9445, 0.7129], ["O", 0.1442, 0.7172, 0.7703], ["O", 0.5576, 0.1413, 0.8336], ["Ga", 0.296, 0.5088, 0.6383], ["Ga", 0.7457, 0.0553, 0.8854], ["Ga", 0.0409, 0.1663, 0.6518], ["O", 0.6724, 0.9854, 0.8499], ["O", 0.7613, 0.9479, 0.9114], ["O", 0.8312, 0.5663, 0.7699], ["O", 0.017, 0.0142, 0.6248], ["Ga", 0.2688, 0.8836, 0.7891], ["O", 0.6559, 0.3376, 0.6272], ["O", 0.1904, 0.9448, 0.8165], ["O", 0.2953, 0.1132, 0.7149], ["O", 0.6867, 0.454, 0.9165], ["O", 0.0041, 0.5553, 0.9636], ["O", 0.0024, 0.0314, 0.9623], ["O", 0.982, 0.5055, 0.6267], ["Ga", 0.8246, 0.4865, 0.9446], ["O", 0.1047, 0.8051, 0.7184], ["O", 0.5093, 0.0339, 0.9596], ["Ga", 0.8576, 0.0688, 0.8304], ["Ga", 0.5127, 0.4186, 0.9032], ["O", 0.2592, 0.3396, 0.7268], ["Ga", 0.3394, 0.4729, 0.9405], ["O", 0.6458, 0.6579, 0.7727], ["Al", 0.8293, 0.5593, 0.8062], ["O", 0.8647, 0.0154, 0.6679], ["O", 0.5476, 0.9041, 0.6743], ["Ga", 0.6939, 0.0035, 0.6476], ["O", 0.1694, 0.5627, 0.7195], ["Al", 0.1655, 0.6584, 0.9456], ["Ga", 0.8016, 0.8081, 0.7884], ["O", 0.8634, 0.3867, 0.8687], ["Ga", 0.4934, 0.6442, 0.7517], ["O", 0.8749, 0.7053, 0.6257], ["Ga", 0.8526, 0.8479, 0.6455], ["O", 0.3424, 0.3219, 0.9208], ["Ga", 0.0267, 0.4444, 0.896], ["O", 0.0136, 0.0046, 0.7222], ["O", 0.5567, 0.3381, 0.8733], ["O", 0.5512, 0.835, 0.7478], ["Ga", 0.1155, 0.9723, 0.6965], ["O", 0.1349, 0.642, 0.9095], ["O", 0.7945, 0.6293, 0.9603], ["Ga", 0.9256, 0.1049, 0.708], ["O", 0.3121, 0.9922, 0.9073], ["Ga", 0.8797, 0.2689, 0.7542], ["Ga", 0.9783, 0.7173, 0.7495], ["Ga", 0.8355, 0.6576, 0.6868], ["Al", 0.3617, 0.0124, 0.7293], ["Ga", 0.8359, 0.9876, 0.9451], ["O", 0.7012, 0.8204, 0.9627], ["O", 0.2173, 0.8245, 0.9613], ["O", 0.1619, 0.1751, 0.7812], ["Ga", 0.6856, 0.1708, 0.9429], ["O", 0.543, 0.0952, 0.7276], ["O", 0.8934, 0.5434, 0.6714], ["O", 0.6978, 0.678, 0.6699], ["O", 0.6597, 0.1479, 0.9041], ["Ga", 0.1158, 0.0327, 0.7556], ["Ga", 0.1988, 0.1291, 0.8192], ["O", 0.081, 0.8251, 0.8685], ["O", 0.9737, 0.8618, 0.7706], ["Ga", 0.6745, 0.2696, 0.7148]]}, "definitions": "The barrier for holes is the channel's valence edge less the insulator's, and that for electrons is the insulator's conduction edge less the channel's. By our own rule, the glass's valence edge passes over one filled level for every 20 anions, which in oxides usually puts it 0.2 to 0.7 eV under the highest, and with nitrogen can put it further. Its conduction edge passes over up to as many empty levels that are spread over fewer than ten atoms.", "run_times": ["r²SCAN and HSE06 on the channel's crystal (4 atoms): 11 s on 16 vCPUs (Intel Xeon).", "melt, quench and vibrations of the glass with PET-MAD, 6 runs (125 atoms): 2,692 to 2,818 s each on 4 vCPUs (AMD EPYC).", "r²SCAN relaxation of the glass in the DFT code, 6 runs (125 atoms): 127 to 565 s each on 16 vCPUs (AMD EPYC, Intel Xeon).", "levels of the glass in the DFT code, once with HSE06 and twice with dielectric-dependent PBE0, 6 runs (125 atoms): 370 to 1,237 s each on 16 vCPUs (AMD EPYC, Intel Xeon).", "melt and quench of the insulator on the channel with PET-MAD, 10 runs (307 atoms): 1,261 to 2,136 s each on 16 vCPUs (AMD EPYC).", "r²SCAN relaxation of the stack in the DFT code, 10 runs (397 atoms): 317 to 622 s each on 16 vCPUs (AMD EPYC, Intel Xeon)."]}